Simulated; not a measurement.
{"formula": "BiAsO4", "space_group": "Cmcm", "property": "band gap", "method": {"name": "HSE06, without phonons or spin–orbit coupling, but for the values that name the coupling", "program": "dft", "known_error": "In our tests on 56 compounds of Tl, Pb or Bi, HSE06 without spin–orbit coupling missed the measured gap by 0.5 eV on average, and was usually too wide."}, "notes": ["HSE06's band edges were sought on its k-mesh, at points where the ground state's bands lie at or near their edges, and where its own levels pointed to a narrower gap. So a place that symmetry doesn't fix is usually taken from those bands, and is only rough.", "The change that spin–orbit coupling makes to the gap is from HSE06 made self-consistent with it.", "In our tests on 16 gaps under 4 eV, HSE06 with the coupling was 0.2 eV narrower than measured on average, and it can be 1 eV narrower in an ionic crystal.", "Coordinates of k are in the reciprocal axes of the conventional cell."], "structure": {"cell": {"a": 7.18, "b": 6.684, "c": 7.36}, "sites": [["Bi", "4c", 0, 0.115, 0.25], ["As", "4c", 0, 0.6516, 0.25], ["O", "8f", 0, 0.1791, 0.5762], ["O", "8g", 0.1874, 0.502, 0.25]], "relaxed_in": "r²SCAN", "starting_structure": "a calculated one from the Alexandria database"}, "values": {"band_gap_eV": 4.77, "gap_type": "indirect", "valence_top_at": "near k = (0.7, 0, 0.34)", "conduction_bottom_at": "zone-boundary point k = (0.5, 0.5, 0)", "least_direct_gap_eV": 4.98, "least_direct_gap_at": "near k = (0.49, 0.5, 0.37)", "band_gap_with_spin_orbit_eV": 4.23, "least_direct_gap_with_spin_orbit_eV": 4.33}, "ground_state": {"method": "r²SCAN", "program": "dft", "energy_above_hull_meV_per_atom": 12, "band_gap_eV": 4.02, "band_gap_with_spin_orbit_eV": 3.5, "magnetic_order": "none"}, "notes_on_the_results": {"notes": ["The remaining notes are on the crystal's structure and ground state.", "The crystal lies 12 meV per atom above another structure of this formula, a measured one (COD 9011234) in space group P2_1/c."]}, "run_times": {"this_property": ["HSE06 single point with band energies, 2 runs (12 atoms, 32 k-points): 15 s (bands at 2 k-points) and 16 s (bands at 4 k-points) on 16 vCPUs (Intel Xeon).", "HSE06+SOC single point with band energies (12 atoms, 32 k-points, bands at 4 k-points): 3.2 min on 16 vCPUs (Intel Xeon).", "Together these used 60 vCPU-minutes."]}}